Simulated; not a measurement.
{"formula": "CsPbSbBr6", "space_group": "P312", "property": "refractive index and optical absorption", "method": {"name": "r²SCAN+rVV10 by independent particles, moved to HSE06's gap, without excitons, local fields, phonons or spin–orbit coupling", "program": "dft", "known_error": "In our tests on 54 crystals with direct gaps over 1.2 eV, it missed the refractive index measured below the gap by 3% on average, while Abbe numbers were about a quarter too high, and absorption near the edge was often only half the measured."}, "notes": ["If p, d or f levels of Pb and Sb form a band edge, spin–orbit coupling mixes them, which can brighten a weak or forbidden transition, though not one that parity forbids.", "The onsets share the error of HSE06's gap. In our tests on ten halides of Tl or Pb, HSE06 without spin–orbit coupling missed the measured gap by 0.3 eV on average, either way.", "In our tests on five halides of Tl or Pb, HSE06's gap with the coupling was 0.4 to 1.0 eV narrower than the measured one.", "The remaining notes are on the crystal's structure and ground state.", "Without spin–orbit coupling, the gap in r²SCAN+rVV10 of a halide of Tl or Pb is typically about 10% too narrow.", "With spin–orbit coupling a gap in r²SCAN+rVV10 is usually too narrow, so it needn't be nearer the real one than the gap without."], "caution": "Some of these results are doubtful; see the notes after them.", "structure": {"cell": {"a": 7.604, "c": 7.468}, "sites": [["Cs", "1a", 0, 0, 0], ["Pb", "1d", "1/3", "2/3", 0.5], ["Sb", "1f", "2/3", "1/3", 0.5], ["Br", "6l", 0.3925, 0.0205, 0.7285]], "relaxed_in": "r²SCAN+rVV10", "starting_structure": "a guess, made by putting other elements into a known structure and scaling its cell"}, "values": {"refractive_index_at_long_wavelengths": 2.02, "electronic_permittivity": 4.09, "refractive_index_at_589_nm": 2.13, "refractive_index_at_589_nm_by_polarisation": {"across c": 2.14, "along c": 2.12}, "birefringence_at_long_wavelengths": 0.011, "birefringence_at_589_nm": 0.02, "abbe_number": 12, "onset_of_direct_absorption_at_1_per_μm_eV": 3.56, "onset_above_band_gap_eV": 0.05, "onset_of_direct_absorption_at_10_per_μm_eV": 3.67, "direct_absorption_at_589_nm_per_μm": 0, "efficiency_of_an_ideal_solar_cell_0.5_μm_thick_by_direct_absorption_percent": 1.1}, "ground_state": {"method": "r²SCAN+rVV10", "program": "dft", "energy_above_hull_meV_per_atom": 73, "magnetic_order": "none"}, "notes_on_the_results": {"notes": ["Every transition is moved up by 0.44 eV, which makes the least direct gap 3.52 eV, as in HSE06. That is also its band gap, to within 0.02 eV.", "The transition across r²SCAN+rVV10's least direct gap, at A, is weak: its Kane energy 2|p|²/m is 0.91 eV, as a mean over polarisations (0.00 across c and 2.7 along c). The first transition at that point whose mean Kane energy is 1 eV or more lies 0.43 eV higher.", "The polarisations' onsets lie close together: their spread, from where one reaches 1 per μm to where all do, is 0.07 eV.", "Up to 11 eV, the mean ε₂, smoothed by 0.1 eV, has peaks of 6.1 at 4.1 eV, 11 at 5.5 eV, 5.6 at 6.3 eV and 3.2 at 10.2 eV.", "Spin–orbit coupling, which is left out, narrows the least direct gap by 0.34 eV, and may move the onsets by as much. A solar cell's efficiency could be far from this one."]}, "run_times": {"this_property": ["HSE06 single point with band energies (9 atoms, 3×3×3 k-mesh, bands at 5 k-points): 29 s on 16 vCPUs (Intel Xeon).", "r²SCAN+rVV10 single point with independent-particle optics (9 atoms, 4×4×4 k-mesh, 103 bands, k·p interpolation between the k-points): 55 s on 4 vCPUs (Intel Xeon).", "r²SCAN+rVV10 single point with independent-particle optics (9 atoms, 4×4×4 k-mesh, 1 k-point for the optics, 25 empty bands): 36 s on 4 vCPUs (Intel Xeon).", "Together these used 14 vCPU-minutes."]}}